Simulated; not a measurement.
{"formula": "RbAgPdF5", "space_group": "Imma", "property": "orbital make-up of the electronic states", "method": {"name": "r²SCAN, with Löwdin's projections of the states", "program": "our DFT code", "known_error": "In our tests on 61 crystals, our DFT code and VASP agreed within 0.05 eV on a centre and 1 point on a share nine times in ten, but another choice of orbitals often changes a share by 10 to 60% of itself, and typically moves a centre by 0.1 eV, or by 0.3 for an early metal's d and 0.7 for a metal's p."}, "notes": ["Our DFT code projects the states on free atoms' orbitals, made orthogonal by Löwdin's method, and our own script averages over energy, so counts and shares are approximate.", "A shell's centre is the mean energy of the middle 80% of its filled states, over all its element's atoms, and its marks are the means around their 10% and 90% points. Its count includes its share of the bonds, so a formally empty shell has one too.", "What a shell has below the lowest energy that is counted, as in the 2s bands of N, O and F, is left out, so its count can be short.", "Energies are from the Fermi level, and states are counted down to −12 eV, or −17 for Rb 4p. A shell may have gaps between its marks, so its centre is a mean and needn't be a level. Weight in a distant band can pull a mark far out, and the centre too.", "Densities of states are of both spins, and are converged to about 5%, except beside narrow peaks and in dips. Those at the Fermi level are averaged over about 0.1 eV, so beside a steep edge they take in its tail.", "The empty d shell of Rb isn't projected on, though those of Ca, Sr and Ba are. So the other atoms' figures take in part of that weight, and can read up to about a fifth higher than they would beside one of those three.", "The rest of the states lies in shells that aren't named, such as most elements' outer s, or in no orbital, as between the atoms. Most metals' empty p shells aren't projected on, so their neighbours' counts and shares take in part of that weight.", "These states are calculated without spin–orbit coupling, which would split Rb 4p.", "The remaining notes are on the crystal's structure and ground state.", "Without a U, r²SCAN can turn an insulating oxide or halide with moments into a metal.", "r²SCAN can give a metal moments that are too large, or that the real one lacks, and can choose the wrong order."], "values": {"filled_shells": {"Rb 4p": {"electrons_per_atom": 6.0, "centre_eV": -8.95, "lower_mark_eV": -9.0, "upper_mark_eV": -8.8}, "Ag 4d": {"electrons_per_atom": 9.5, "centre_eV": -2.37, "lower_mark_eV": -4.9, "upper_mark_eV": -0.7}, "Pd 4d": {"electrons_per_atom": 8.2, "centre_eV": -2.17, "lower_mark_eV": -5.6, "upper_mark_eV": -0.5}, "F 2p": {"electrons_per_atom": 5.6, "centre_eV": -3.92, "lower_mark_eV": -5.7, "upper_mark_eV": -1.6}}, "states_at_the_fermi_level_per_eV_per_atom": 0.23, "mean_states_per_eV_per_atom_in_ranges_from_the_fermi_level": {"−1.5 to 0 eV": 0.78, "−0.3 to 0 eV": 0.52, "0 to 0.3 eV": 0.15, "0 to 1.5 eV": 0.085}, "shares_at_the_fermi_level_percent": {"Ag 4d": 39, "F 2p": 30, "Pd 4d": 28, "the rest": 3}, "states_at_the_fermi_level_per_eV_per_atom_of_its_element": {"Ag 4d": 0.72, "Pd 4d": 0.51, "F 2p": 0.11}}, "structure": {"cell": {"a": 6.377, "b": 7.743, "c": 11.015}, "sites": [["Rb", "4e", 0, 0.25, 0.5863], ["Ag", "4a", 0, 0, 0], ["Pd", "4c", 0.25, 0.25, 0.25], ["F", "4e", 0, 0.25, 0.9212], ["F", "16j", 0.2225, 0.0726, 0.3749]], "relaxed_in": "r²SCAN", "starting_structure": "a calculated one, made by putting other elements into a structure from the Materials Project or the Crystallography Open Database and relaxing it with the learned potential PET-OMat"}, "ground_state": {"method": "r²SCAN", "program": "our DFT code", "energy_above_hull_meV_per_atom": 55, "magnetic_order": "ferromagnetic"}, "notes_on_the_results": {"notes": ["Within 1.5 eV of the Fermi level the density of states, per eV and atom and averaged over about 0.1 eV, is highest (1.33) at −0.75 eV. It stays above half of that from −0.97 to −0.23 eV. Within 1.5 eV of the Fermi level it is lowest (0.000) at +1.30 eV."]}, "run_times": {"this_property": ["Our DFT code, r²SCAN single point with density of states (16 atoms, 7×7×7 k-mesh, 14×14×14 k-mesh for the density of states, spin-polarised): 2.0 min on 16 vCPUs (AMD EPYC)."]}}